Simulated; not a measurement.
{"formula": "Sr2CoTcO6", "space_group": "P-1", "property": "magnetic ordering temperature, exchange couplings and magnons", "method": {"name": "r²SCAN+U (U = 2.3 eV on Co) fit to collinear orders' energies, with a classical Monte Carlo", "program": "The DFT code and UppASD 6.0.2", "known_error": "On oxides and fluorides with a U it was mostly too low, and came within a quarter of the measured ordering temperature for 7 of 9 in our first test but only 1 of 11 in a second, where it gave 0.1 to 2 times the measured one, and it was far too high for a ferromagnetic iodide."}, "notes": ["These values belong to the calculated collinear order, which may well not be the real one, and another order would have others.", "The couplings are from the energies of collinear orders, with the relaxed crystal held. 32 runs were made, in cells of up to 40 atoms. The k-meshes have 36 to 72 points.", "The model leaves out anisotropy, which can hold a collinear order against a small gain.", "The Curie–Weiss temperature is much rougher than an ordering temperature, and can have the wrong sign where couplings compete.", "A coupling's neighbours are the number of such pairs that an atom of its first site has, on average.", "With a U the couplings and magnons may still be too strong. Classical spins order too low, which can hide that in the temperature.", "The remaining notes are on the crystal's structure and ground state.", "r²SCAN+U can choose the wrong magnetic order, or give one to a crystal that really has none.", "With a U, an order of the d orbitals can distort a crystal far more than it really does."], "caution": "Some of these results are doubtful; see the notes after them.", "structure": {"cell": {"a": 5.504, "b": 5.52, "c": 5.557, "alpha": 119.1, "beta": 119.24, "gamma": 90.36}, "sites": [["Sr", "2i", 0.2518, 0.7502, 0.5019], ["Co", "1a", 0, 0, 0], ["Tc", "1e", 0.5, 0.5, 0], ["O", "2i", 0.2228, 0.2974, 0.9966], ["O", "2i", 0.2525, 0.2728, 0.5195], ["O", "2i", 0.3027, 0.7907, 0.0195]], "relaxed_in": "r²SCAN+U (U = 2.3 eV on Co)", "starting_structure": "a calculated one, made by putting other elements into a structure from the Materials Project or the Crystallography Open Database and relaxing it with the learned potential PET-OMat"}, "values": {"neel_temperature_K": null, "mean_field_temperature_K": null, "curie_weiss_temperature_K": -135, "model_keeps_the_order": false, "magnon_bandwidth_meV": null, "mean_spins_with_what_they_induce_μB": {"Co": 3.0, "Tc": 1.0}, "chief_couplings": [{"pair": "Co–Tc", "distance_Å": 3.89, "neighbours": 2, "spins": "opposed", "J_meV": -2.5}, {"pair": "Co–Tc", "distance_Å": 3.91, "neighbours": 2, "spins": "opposed", "J_meV": -9.5}, {"pair": "Tc–Tc", "distance_Å": 5.5, "neighbours": 2, "spins": "parallel", "J_meV": 2.6}, {"pair": "Tc–Tc", "distance_Å": 5.52, "neighbours": 2, "spins": "parallel", "J_meV": 3.2}, {"pair": "Tc–Tc", "distance_Å": 5.59, "neighbours": 2, "spins": "opposed", "J_meV": -1.9}, {"pair": "Tc–Tc", "distance_Å": 5.61, "neighbours": 2, "spins": "opposed", "J_meV": -4.6}, {"pair": "Co–Co", "distance_Å": 5.56, "neighbours": 2, "spins": "opposed", "J_meV": -1.4}, {"pair": "Co–Co", "distance_Å": 5.62, "neighbours": 2, "spins": "opposed", "J_meV": -1.4}, {"pair": "Co–Co", "distance_Å": 7.77, "neighbours": 2, "spins": "parallel", "J_meV": -8.5}]}, "ground_state": {"method": "r²SCAN+U", "program": "dft", "energy_above_hull_meV_per_atom": 0, "magnetic_order": "antiferromagnetic"}, "notes_on_the_results": {"notes": ["Some of its fitted couplings may be false, so none of these values can be relied on.", "They are fitted to E = −Σ J e·e over pairs of unit vectors, so a positive J favours parallel spins. There are 19 couplings, out to 7.8 Å, which take in those of longer bonds. Of the couplings, 10 are too small to tell from none, and taken as none. The fit has no separate term for 2 bonds within that reach, the shortest at 6.83 Å, so their couplings are either missing or taken in by others. The fit misses the energies by 1.3 meV per spin, where those energies span 34 meV per spin. So large a misfit could hide weak couplings that matter, so the results are rough.", "All of one atom's couplings add up to: Co +12.7, Tc +48.7 meV. In such a sum each counts as positive where it favours this order. In the model, parallel spins lie 33 meV per spin above this order, with the structure held.", "Cooled in UppASD, the model ends in a spiral or canted state, 3.0 meV per spin below this order. That gain is 16.2% of the cooled state's energy. In that state the Co–Tc pairs at 3.89 Å that are opposed in this order have a mean cosine of −0.50, and the Co–Co pairs at 7.77 Å that are parallel in this order have a mean cosine of −0.50.", "In a classical Monte Carlo (UppASD) the cooled state orders at 86 K, against 143 K in mean field. Since that state isn't the collinear order that was calculated, neither of its temperatures is given as a value.", "The fit has strong couplings of opposite signs at about 5.5 Å. They may stand in for a longer bond that it lacks, in which case its ordering temperature and magnons may be far off.", "With the same couplings, quantum spins that all had one S would have mean-field and Curie–Weiss temperatures (S + 1)/S times as large as these classical ones. But the model's moments differ in size, and if the real spins do too, no such factor holds.", "Once relaxed, the crystal with parallel spins lies only 5.7 meV per spin above this order, which is far less than in the model. So that state has another structure or other moments, which the model leaves out.", "The remaining notes are on the crystal's structure and ground state.", "The crystal's relaxation began in space group I4/m with 10 atoms in the primitive cell, and didn't keep that symmetry.", "The crystal has moments on Tc, which has no U, and in our tests on such compounds so narrow a gap in r²SCAN+U was typically a seventh of HSE06's."]}, "run_times": {"this_property": ["r²SCAN+U single point, 32 runs (spin-polarised): from 22 s (40 atoms, 36 k-points) to 3.8 min (40 atoms, 48 k-points) on 16 vCPUs, summing to 53 min.", "UppASD, classical Heisenberg Monte Carlo temperature scan with the model's ground state (4 spins and 22 couplings per cell, supercells of some thousands of spins): 18 s on 16 vCPUs (Intel Xeon).", "Together these used 14 vCPU-hours."]}}